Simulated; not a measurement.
{"formula": "V(SO4)2Cl", "space_group": "C2/m", "property": "band gap", "method": {"name": "HSE06, without phonons or spin–orbit coupling", "program": "dft", "known_error": "In our tests on seven magnetic oxides of Ti or V, HSE06's gap was 0.9 to 2.2 eV wider than the measured one."}, "notes": ["The least direct gap is taken within one spin.", "HSE06's band edges were sought on its k-mesh, at points where the ground state's bands lie at or near their edges, and where its own levels pointed to a narrower gap. So a place that symmetry doesn't fix is usually taken from those bands, and is only rough.", "HSE06 can hold up moments and open a false gap in a compound that is really a metal, as many with one d electron or a mixed valence are.", "Coordinates of k are in the reciprocal axes of the conventional cell.", "The remaining notes are on the crystal's structure and ground state.", "r²SCAN+rVV10 can choose the wrong magnetic order, or give one to a crystal that really has none."], "caution": "The crystal's structure or ground state is in some doubt; see the notes after the results.", "values": {"band_gap_eV": 1.53, "gap_type": "between opposite spins", "valence_top_at": "near k = (0, 0.5, 0)", "conduction_bottom_at": "zone-boundary point k = (1, 0, −1)", "least_direct_gap_eV": 2.05, "least_direct_gap_at": "near k = (0, 0.31, 0.5)", "sizes_of_the_largest_moments_within_atomic_spheres_μB": {"Cl": 0.84, "V": 0.83}}, "structure": {"cell": {"a": 7.964, "b": 5.137, "c": 9.395, "beta": 122.09}, "sites": [["V", "2a", 0, 0, 0], ["S", "4i", 0.4751, 0, 0.1917], ["Cl", "2c", 0, 0, 0.5], ["O", "4i", 0.2634, 0, 0.0443], ["O", "4i", 0.4962, 0, 0.351], ["O", "8j", 0.0704, 0.2664, 0.1663]], "relaxed_in": "r²SCAN+rVV10", "starting_structure": "a calculated one from the Alexandria database"}, "ground_state": {"method": "r²SCAN+rVV10", "program": "dft", "energy_above_hull_meV_per_atom": 111, "band_gap_eV": 0.53, "magnetic_order": "ferromagnetic", "kind_of_order_is_decided_in_this_method": false}, "notes_on_the_results": {"notes": ["The valence top is in the minority spin, and the conduction bottom in the other.", "The remaining notes are on the crystal's structure and ground state.", "The crystal's relaxation moved far from the starting structure.", "The magnetic order is undecided, since the lowest states are too close to rank with confidence."]}, "run_times": {"this_property": ["HSE06 single point with band energies, 2 runs (12 atoms, 48 k-points, spin-polarised): 23 s (bands at 1 k-point) and 43 s (bands at 5 k-points) on 16 vCPUs."]}}